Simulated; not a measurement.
{"formula": "UI2Cl", "space_group": "Cmcm", "property": "magnetic ground state among collinear orders", "method": {"name": "r²SCAN+rVV10", "program": "dft", "known_error": "On compounds of Ce, Yb and the actinides in our tests, it told rightly whether a magnet has a net moment or is an antiferromagnet in 29 of 41, and gave moments to 30 of 43 that have no magnetic order. Its competing phases and elements may have used any of our builds. Put on one zero, their energies agreed within 0.13 meV per atom in nine of ten, but about one magnetic run in fifty ended in another state."}, "notes": ["The moments are spins alone, and a site's is that within a sphere whose radius is about 0.4 of its atom's shortest bond.", "The values with spin–orbit coupling rest on a further run, with no atom moved and the spins started along c. All the others leave it out. A small change in an actinide's spin doesn't show that the coupling matters little.", "A partly filled 5f shell has several states in r²SCAN, and a calculation can end in one that is up to 0.1 eV per atom above the lowest, with another gap and another ranking of the magnetic orders.", "The moments on uranium are the spins alone, without the orbital moment, which opposes the spin and is usually as large or larger. The real moments on uranium, and their order, may be quite different, or they may vanish.", "r²SCAN puts the filled 5f levels of uranium too high and the empty ones too low, so the real gap may be much wider than r²SCAN's, as it was by 1.5 to 2 eV in our tests of three dioxides.", "The ground state's two gaps alone don't show whether spin–orbit coupling has inverted the bands."], "caution": "Some of these results are doubtful; see the notes after them.", "structure": {"cell": {"a": 4.184, "b": 13.682, "c": 9.779}, "sites": [["U", "4c", 0, 0.2384, 0.25], ["I", "8f", 0, 0.137, 0.562], ["Cl", "4c", 0, 0.6054, 0.25]], "relaxed_in": "r²SCAN+rVV10", "starting_structure": "a calculated one from the Alexandria database"}, "values": {"magnetic_order": "ferromagnetic", "kind_of_order_is_decided_in_this_method": false, "net_moment_μB_per_formula_unit": 3.0, "magnetisation_T": 0.25, "site_moments_μB": {"U": 2.69}, "with_spin_orbit": {"sizes_of_spin_moments_μB": {"U": 2.56}, "net_spin_moment_μB_per_formula_unit": 2.9}, "without_it_on_the_same_k_points": {"sizes_of_spin_moments_μB": {"U": 2.69}, "net_spin_moment_μB_per_formula_unit": 3.0}, "list_of_orders": [{"order": "parallel spins", "energy_meV_per_magnetic_atom": 0}, {"order": "spins opposed in none of the U–U pairs at 4.18 Å, none at 5.33 Å and all at 7.15 Å", "energy_meV_per_magnetic_atom": 0.2}, {"order": "spins opposed in none of the U–U pairs at 4.18 Å, half at 5.33 Å and none at 7.15 Å", "energy_meV_per_magnetic_atom": 2.9}, {"order": "spins opposed in none of the U–U pairs at 4.18 Å, half at 5.33 Å and all at 7.15 Å", "energy_meV_per_magnetic_atom": 3.0}, {"order": "spins opposed in all of the U–U pairs at 4.18 Å, half at 5.33 Å and half at 7.15 Å", "energy_meV_per_magnetic_atom": 9.6}]}, "ground_state": {"method": "r²SCAN+rVV10", "program": "dft", "energy_above_hull_meV_per_atom": 16}, "notes_on_the_results": {"notes": ["By their coarse meshes of k-points, the list's energies can be several meV off.", "The magnetic order is undecided, since the lowest states are too close to rank with confidence. One of them has opposed spins and no net moment, and the values are for another.", "This is the lowest state found from 14 collinear starts. The list's distances and energies, per U, are from rougher runs with fewer k-points, on the structure relaxed from parallel spins. With the full k-points, and relaxed only where that promised a gain, the best other state lies 0.2 meV per U higher. The gap depends on the order: in r²SCAN+rVV10 and on the same k-points, another state, with opposed spins and no net moment, has a gap that is 0.11 eV wider. In the rougher runs, an opposed order at +3.3 meV per U has a gap in r²SCAN+rVV10 that is 0.40 eV wider than parallel spins'. The list leaves out further states, from +3.3 up."]}}